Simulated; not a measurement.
{"formula": "LaInTeO6", "space_group": "P-31c", "property": "infrared spectrum", "method": {"name": "r²SCAN, from the harmonic vibrations at Γ and the Born charges", "program": "dft", "known_error": "In our tests of r²SCAN on 200 measured infrared and Raman lines of 41 crystals, half of the frequencies were within 1.6% and nine in ten within 7%, soft ones worst, but no intensity was compared with a measurement."}, "notes": ["By symmetry, the optical modes are 3A1g + 8Eg, seen in Raman spectra alone; 5A2u + 9Eu, seen in infrared spectra alone; and 4A1u + 5A2g, seen in neither.", "Only a few kinds of bond are examined in naming a mode's motion, so it may also stretch others.", "The lines are at their harmonic, transverse frequencies. Stability away from Γ wasn't calculated. Intensities are areas, averaged over directions and for a mole of the formula as it's written. A relative one has the largest as 100, and is null where symmetry forbids the line. Brackets give the direction of the field that is absorbed. Only the main shares of the kinetic energy are given.", "The values leave out spin–orbit coupling.", "The remaining notes are on the crystal's structure and ground state.", "The gap in r²SCAN is typically 20 to 30% too narrow, by our tests."], "structure": {"cell": {"a": 5.41, "c": 10.24}, "sites": [["La", "2b", 0, 0, 0], ["In", "2c", "1/3", "2/3", 0.25], ["Te", "2d", "2/3", "1/3", 0.25], ["O", "12i", 0.0322, 0.381, 0.6424]], "relaxed_in": "r²SCAN", "starting_structure": "a calculated one from the Alexandria database"}, "values": {"infrared_active_lines": 14, "strongest_line_cm-1": 492, "its_intensity_km_per_mol": 1822, "total_intensity_km_per_mol": 6813, "highest_polar_longitudinal_frequency_cm-1": 708, "lines": [{"frequency_cm-1": 82, "symmetry": "Eg", "relative_intensity": null, "raman_active": true, "kinetic_energy": "In 38%, Te 35%, O 27%"}, {"frequency_cm-1": 99, "symmetry": "Eu (⊥ c)", "relative_intensity": 0, "raman_active": false, "kinetic_energy": "La 98%"}, {"frequency_cm-1": 104, "symmetry": "A2u (∥ c)", "relative_intensity": 7, "raman_active": false, "kinetic_energy": "O 36%, Te 27%, In 19%"}, {"frequency_cm-1": 105, "symmetry": "A2g", "relative_intensity": null, "raman_active": false, "kinetic_energy": "In 85%"}, {"frequency_cm-1": 124, "symmetry": "Eu (⊥ c)", "relative_intensity": 21, "raman_active": false, "kinetic_energy": "La 69%"}, {"frequency_cm-1": 125, "symmetry": "A2g", "relative_intensity": null, "raman_active": false, "kinetic_energy": "Te 64%, O 29%"}, {"frequency_cm-1": 133, "symmetry": "A2u (∥ c)", "relative_intensity": 7, "raman_active": false, "kinetic_energy": "In 48%, La 42%"}, {"frequency_cm-1": 171, "symmetry": "Eu (⊥ c)", "relative_intensity": 1, "raman_active": false, "kinetic_energy": "O 86%"}, {"frequency_cm-1": 175, "symmetry": "A1u", "relative_intensity": null, "raman_active": false, "kinetic_energy": "La 98%"}, {"frequency_cm-1": 200, "symmetry": "Eg", "relative_intensity": null, "raman_active": true, "kinetic_energy": "O 78%, In 16%"}, {"frequency_cm-1": 255, "symmetry": "Eu (⊥ c)", "relative_intensity": 32, "raman_active": false, "kinetic_energy": "In 47%, O 41%"}, {"frequency_cm-1": 265, "symmetry": "A2u (∥ c)", "relative_intensity": 7, "raman_active": false, "kinetic_energy": "O 71%, Te 17%"}, {"frequency_cm-1": 267, "symmetry": "Eg", "relative_intensity": null, "raman_active": true, "kinetic_energy": "O 46%, In 41%"}, {"frequency_cm-1": 296, "symmetry": "A2g", "relative_intensity": null, "raman_active": false, "kinetic_energy": "O 82%, Te 18%"}, {"frequency_cm-1": 306, "symmetry": "A1u", "relative_intensity": null, "raman_active": false, "kinetic_energy": "O 100%"}, {"frequency_cm-1": 314, "symmetry": "Eu (⊥ c)", "relative_intensity": 8, "raman_active": false, "kinetic_energy": "O 67%, Te 27%"}, {"frequency_cm-1": 323, "symmetry": "Eg", "relative_intensity": null, "raman_active": true, "kinetic_energy": "O 73%, Te 25%"}, {"frequency_cm-1": 337, "symmetry": "A1g", "relative_intensity": null, "raman_active": true, "kinetic_energy": "O 100%"}, {"frequency_cm-1": 396, "symmetry": "Eu (⊥ c)", "relative_intensity": 55, "raman_active": false, "kinetic_energy": "O 90%"}, {"frequency_cm-1": 407, "symmetry": "Eg", "relative_intensity": null, "raman_active": true, "kinetic_energy": "O 92%"}, {"frequency_cm-1": 451, "symmetry": "A2u (∥ c)", "relative_intensity": 54, "raman_active": false, "kinetic_energy": "O 76%, Te 16%"}, {"frequency_cm-1": 492, "symmetry": "Eu (⊥ c)", "relative_intensity": 100, "raman_active": false, "kinetic_energy": "O 89%"}, {"frequency_cm-1": 500, "symmetry": "Eg", "relative_intensity": null, "raman_active": true, "kinetic_energy": "O 90%"}, {"frequency_cm-1": 514, "symmetry": "A2g", "relative_intensity": null, "raman_active": false, "kinetic_energy": "O 93%"}, {"frequency_cm-1": 547, "symmetry": "Eu (⊥ c)", "relative_intensity": 4, "raman_active": false, "kinetic_energy": "O 100%", "motion": "stretches Te–O"}, {"frequency_cm-1": 561, "symmetry": "A1g", "relative_intensity": null, "raman_active": true, "kinetic_energy": "O 100%"}, {"frequency_cm-1": 564, "symmetry": "Eg", "relative_intensity": null, "raman_active": true, "kinetic_energy": "O 100%", "motion": "stretches Te–O"}, {"frequency_cm-1": 565, "symmetry": "A1u", "relative_intensity": null, "raman_active": false, "kinetic_energy": "O 99%"}, {"frequency_cm-1": 600, "symmetry": "A2u (∥ c)", "relative_intensity": 38, "raman_active": false, "kinetic_energy": "O 90%", "motion": "stretches Te–O"}, {"frequency_cm-1": 621, "symmetry": "Eu (⊥ c)", "relative_intensity": 38, "raman_active": false, "kinetic_energy": "O 95%", "motion": "stretches Te–O"}, {"frequency_cm-1": 631, "symmetry": "Eg", "relative_intensity": null, "raman_active": true, "kinetic_energy": "O 94%", "motion": "stretches Te–O"}, {"frequency_cm-1": 697, "symmetry": "A1u", "relative_intensity": null, "raman_active": false, "kinetic_energy": "O 99%", "motion": "stretches Te–O"}, {"frequency_cm-1": 700, "symmetry": "A1g", "relative_intensity": null, "raman_active": true, "kinetic_energy": "O 100%", "motion": "stretches Te–O"}, {"frequency_cm-1": 709, "symmetry": "A2g", "relative_intensity": null, "raman_active": false, "kinetic_energy": "O 84%", "motion": "stretches Te–O"}]}, "ground_state": {"method": "r²SCAN", "program": "dft", "energy_above_hull_meV_per_atom": 11, "magnetic_order": "none"}, "notes_on_the_results": {"notes": ["The Born charges, as means over directions and each element's atoms, are 4.45 for La, 3.18 for In, 5.11 for Te and −2.12 for O. A line's dipole needn't follow from the mean Born charges, since their principal values run from 2.36 to 3.60 for In and from −3.01 to −1.24 for O."]}, "run_times": {"this_property": ["r²SCAN DFPT Γ-point phonons, permittivity and Born charges with their ground state (18 atoms, 48 k-points, further k-points of its own for the field's response): 29 s on 16 vCPUs (AMD EPYC)."]}}